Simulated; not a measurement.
{"formula": "Co4Ni3", "space_group": "P6_3/m", "property": "electric field gradients and quadrupole couplings", "method": {"name": "r²SCAN", "program": "our DFT code", "known_error": "In our tests on 74 crystals, none a known magnet or with a U, 83 quadrupole couplings lay typically 10% from the measured ones, but small ones can be far off, and in four salts with nearly degenerate d orbitals Fe's Mössbauer splittings were mostly 1.6 to 3 times too large."}, "notes": ["The gradients are for atoms at rest. Vzz is the tensor's principal value of largest size. A coupling is the size of eQVzz/h, for the isotope's tabulated quadrupole moment Q (Stone, IAEA, INDC(NDS)-0833, 2021). A site's number counts its element's sites in the structure's order.", "The gradient at Ni is less sure than the known error says. In our repeats of gradients over 0.3 × 10²¹ V/m² that passed our other checks, our DFT code's and VASP's sizes differed by over a quarter at 17 of 48 sites of Ni and 12 of 44 of Ir, against 4% of all others.", "The gradients are those of the magnetic state, whose order, uneven filling of the orbitals or slight distortion can give a site a gradient or an asymmetry that the structure's symmetry forbids. Where it makes a site's atoms differ, the largest is given. An NQR line leaves out the hyperfine field of that order, which would split it.", "The remaining notes are on the crystal's structure and ground state.", "r²SCAN puts the magnetic metals Cr, Fe and Co too low in energy beside many of their compounds, so one that has been made can seem unstable, most of all where that element is among its competing phases.", "r²SCAN can give a metal moments that are too large, or that the real one lacks, and can choose the wrong order."], "caution": "Some of these results are doubtful; see the notes after them.", "values": {"sites": {"Co1": {"Vzz_1e21_V_per_m2": -0.97, "asymmetry": 0.0, "Vzz_axis": "along c", "isotope": "59Co", "quadrupole_coupling_size_MHz": 9.89, "highest_NQR_line_MHz": 2.12}, "Co2": {"Vzz_1e21_V_per_m2": 2.51, "asymmetry": 0.18, "Vzz_axis": "at right angles to c", "isotope": "59Co", "quadrupole_coupling_size_MHz": 25.5, "highest_NQR_line_MHz": 5.45}, "Ni": {"Vzz_1e21_V_per_m2": -0.85, "asymmetry": 0.54, "isotope": "61Ni", "quadrupole_coupling_size_MHz": 3.32, "highest_NQR_line_MHz": 1.74}}}, "structure": {"cell": {"a": 6.553, "c": 3.988}, "sites": [["Co", "2c", "1/3", "2/3", 0.25], ["Co", "6h", 0.4772, 0.0951, 0.25], ["Ni", "6h", 0.0484, 0.8116, 0.25]], "relaxed_in": "r²SCAN", "starting_structure": "a calculated one from the Alexandria database"}, "ground_state": {"method": "r²SCAN", "program": "our DFT code", "energy_above_hull_meV_per_atom": 30, "magnetic_order": "ferromagnetic"}, "notes_on_the_results": {"notes": ["By Löwdin's projections, Co1's d orbitals hold 7.78 electrons, and dxy + dx²−y² − (dxz + dyz)/2 − dz² is −0.01, with z along the axis of Vzz; Co2's d orbitals hold 7.75 electrons, and dxy + dx²−y² − (dxz + dyz)/2 − dz² is +0.07, with z along the axis of Vzz. These counts move charge from anions to cations, so they compare only between sites with like neighbours, and to about 0.03 electron. A positive imbalance makes Vzz more positive, but uneven p orbitals, which aren't counted, often outweigh it.", "At Ni, a coarser mesh of k-points may change the gradient by up to a quarter, or by 0.04 × 10²¹ V/m² where it is small."]}, "run_times": {"this_property": ["Our DFT code, r²SCAN single point with electric field gradients, 2 runs (14 atoms, spin-polarised): 46 s (832 k-points) and 99 s (1,600 k-points) on 16 vCPUs (AMD EPYC).", "Our DFT code, r²SCAN single point (14 atoms, 832 k-points, spin-polarised): 61 s on 16 vCPUs (AMD EPYC).", "Together these used 55 vCPU-minutes."]}}